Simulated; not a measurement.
{"formula": "(UO2)2(C2O4)(OH)2·2H2O", "space_group": "P-1", "property": "large polarons", "method": {"name": "r²SCAN+rVV10, by Fröhlich's model and Feynman's solution of it, from the band masses, the Born charges and the vibrations at Γ, with the response to a field in r²SCAN", "program": "dft", "known_error": "In our tests on six simple semiconductors and halides, the electrons' coupling lay within 20% of the value that follows from measurements in five (listed by Devreese, arXiv:cond-mat/0004497) and was half of it in CuCl (whose measured phonon we took from memory), and holes, edges of d or f bands and compounds of Pb, Bi or Po weren't tested."}, "notes": ["Spin–orbit coupling is left out. Where an edge is made of the levels of U, other than s levels, it can change that carrier's mass severalfold, and the other values change with the mass.", "Masses are in electron masses, at the polar phonons' energy from each band edge, and α is the Fröhlich coupling. The model leaves out short-range forces, which can trap a carrier whatever its α.", "Here k is in the reciprocal vectors of the cell that is given.", "The remaining notes are on the crystal's structure and ground state.", "Where empty 5f levels set the gap, that in r²SCAN+rVV10 can be far narrower than a hybrid functional's, and we haven't tested it against measurement.", "With spin–orbit coupling a gap in r²SCAN+rVV10 is usually too narrow, so it needn't be nearer the real one than the gap without."], "caution": "Some of these results are doubtful; see the notes after them.", "structure": {"cell": {"a": 5.465, "b": 6.027, "c": 7.703, "alpha": 85.43, "beta": 90.59, "gamma": 83.55}, "sites": [["U", "2i", 0.1363, 0.1539, 0.297], ["H", "2i", 0.0304, 0.647, 0.3149], ["H", "2i", 0.1453, 0.3984, 0.8478], ["H", "2i", 0.2955, 0.7498, 0.4993], ["C", "2i", 0.476, 0.1156, 0.9511], ["O", "2i", 0.0221, 0.467, 0.7601], ["O", "2i", 0.1151, 0.9165, 0.8276], ["O", "2i", 0.1251, 0.8038, 0.4651], ["O", "2i", 0.3282, 0.2576, 0.0205], ["O", "2i", 0.3797, 0.2402, 0.4232], ["O", "2i", 0.4165, 0.854, 0.189]], "relaxed_in": "r²SCAN+rVV10", "starting_structure": "a measured one from the Crystallography Open Database"}, "values": {"electron_frohlich_coupling": null, "electron_polaron_binding_meV": null, "electron_polaron_mass_m_e": null, "hole_frohlich_coupling": 5.46, "hole_polaron_binding_meV": 364, "hole_polaron_mass_m_e": null, "mean_longitudinal_polar_phonon_meV": 61}, "ground_state": {"method": "r²SCAN+rVV10", "program": "dft", "energy_above_hull_meV_per_atom": 43, "magnetic_order": "none"}, "notes_on_the_results": {"notes": ["ε∞ is 3.01 and ε₀ is 6.39, and 1/ε∞ − 1/ε₀, as a mean over directions, is 0.172. The longitudinal polar modes that screen most lie between 20 and 208 meV. One mean stands for them only roughly.", "Electrons, at the zone-boundary point k = (0, 0, 0.5): the conductivity mass is 16, and α uses ⟨√m⟩² = 39. Summed over the polar modes, α is 17.21, and with a mean phonon of 61 meV the length √(ħ/2mω) is 1.3 Å. The polaron is bound by 2090 meV, and its mass is 76000. With the band's anisotropy, the coupling is taken to add to the polaron's mass as α = 22.58 would in a round band. By direction and band, the masses run from about 9.5 to 350 or more, so one mass stands for them only roughly. The polaron's binding and mass are unsure, since so strongly coupled a carrier may well trap itself and hop, which a large polaron's model doesn't describe. None of these numbers for the electrons counts as a value, since in r²SCAN+rVV10 another valley at a point near k = (−0.01, 0.5, 0.49), or a flat stretch of the band, lies within 0.05 eV of their edge, and the model leaves that out.", "Holes, at the zone-boundary point k = (0.5, 0.5, 0.5): the conductivity mass is 3.1, and α uses ⟨√m⟩² = 4.0. Summed over the polar modes, α is 5.46, and with a mean phonon of 61 meV the length √(ħ/2mω) is 4.0 Å. The polaron is bound by 364 meV, and its mass is 46. With the band's anisotropy, the coupling is taken to add to the polaron's mass as α = 7.03 would in a round band. By direction and band, the masses run from about 1.5 to 13 or more, so one mass stands for them only roughly. The polaron's mass counts as no value, since at so strong a coupling it rises steeply with any error in α, and the carrier may trap itself."]}, "run_times": {"this_property": ["r²SCAN+rVV10 finite-difference Γ-point phonons with their ground state (22 atoms, 60 k-points): 13 min on 16 vCPUs (AMD EPYC).", "r²SCAN DFPT permittivity and Born charges with their ground state (22 atoms, 60 k-points, 96-point k-mesh for the field's response in a reduced basis, 192-point k-mesh for the sum of the electric susceptibility): 5.3 min on 16 vCPUs (Intel Xeon).", "r²SCAN+rVV10 single point with band energies, 4 runs (22 atoms, 36 k-points): from 3 s (bands at 7 k-points) to 16 s (bands at 189 k-points) on 16 vCPUs, summing to 42 s.", "Together these used 5.0 vCPU-hours."]}}